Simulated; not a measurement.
{"material": "amorphous Al₅₈B₄₂ oxynitride with 24% N", "family": "silicate glasses and oxynitrides", "design": {"base": "B", "second": "Al", "second_percent": 58, "third": null, "third_percent": 0, "fourth": null, "fourth_percent": 0, "nitrogen": 24}, "nominal_atomic_percent": {"Al": 24.79, "B": 17.95, "N": 13.74, "O": 43.51}, "method": "One cell of this glass, which learned potentials quenched from the melt and DFT then relaxed. One cell's values scatter about the glass's. Springs kept the hot anions from pairing. So fast a quench leaves more disorder than a real glass has, and the composition may really crystallise or unmix. VASP then calculated the cells in r²SCAN+rVV10 at one k-point, without spin. A cell counts as relaxed if no force is over 0.15 eV/Å. A learned potential proposes how the ions follow a strain or a field, and directions in which it slides are pinned. That can leave one cell's modulus a fifth too high. The moduli are Voigt's averages, an upper bound. Neighbours are counted within 1.32 times the cation's usual distance to its three nearest anions, and their means are over the cations. The mean bond length averages each kind of bond's median. The formation energy is from the elements' crystals and molecules, whose runs had their own cutoff and k-meshes, with no correction. The electrons' responses are plain r²SCAN's. The spectrum is of independent electrons on a finer mesh, with the empty bands raised by HSE06's shift. Tauc's line is fitted where α is 30,000 to 200,000 per cm, and no gap is given where it ends well below the cells' lowest transitions. The index is at 633 nm, from ε∞ in a finite field, with that spectrum's dispersion.", "check_against_measurements": {"summary": "Against measurements on dense films and bulk glasses of oxides and oxynitrides, this method's mean error, and its root-mean-square error in a change, were: density 1% low and 5% (45 cases); Young's modulus 18% low and 21% (29 cases); index 1% high and 3% (34 cases); dielectric constant κ 3% low and 37% (76 cases); Tauc gap 13% low and 23% (31 cases, and 1 with no value). Over amorphous materials of all sorts, they were 1% high and 2% for 50 bond lengths, and 1% high and 13% for 53 coordination numbers. No formation energy or thermal conductivity was compared.", "properties": {"density": {"bar": "met", "least_change_taken_as_resolved": "12%"}, "Young's modulus": {"bar": "missed, with an error in a change of 21% (23% among films), against a bar of 11% and 64% for predicting no change", "least_change_taken_as_resolved": "26%"}, "refractive index": {"bar": "missed, with an error in a change of 4.1% among films, against a bar of 3.5% and 19% for predicting no change", "least_change_taken_as_resolved": "7%"}, "dielectric constant κ": {"bar": "missed, with an error in a change of 37% (45% among films), against a bar of 15% and 90% for predicting no change", "least_change_taken_as_resolved": "57%"}, "Tauc gap": {"bar": "missed, with an error in a change of 23%, against a bar of 9% and 39% for predicting no change", "least_change_taken_as_resolved": "26%"}, "mean bond length": {"bar": "missed, with an error in a change of 2.7% among films, against a bar of 2% and 22% for predicting no change", "least_change_taken_as_resolved": "4%"}, "mean coordination number": {"bar": "missed, with an error in a change of 13% (15% among films), against a bar of 10% and 69% for predicting no change", "least_change_taken_as_resolved": "17%"}}}, "atoms_in_the_cell": {"Al": 24, "B": 18, "N": 14, "O": 42}, "density_g_per_cm3": 2.839, "youngs_modulus_gpa": 149.291, "mean_coordination": 3.952, "mean_bond_length_angstrom": 1.708, "formation_energy_ev_per_atom": -2.43, "static_dielectric_constant": 7.624, "refractive_index": 1.736, "tauc_gap_ev": 5.823, "bulk_modulus_gpa": 113.881, "shear_modulus_gpa": 58.248, "electronic_dielectric_constant": 2.959, "hse06_gap_between_levels_at_gamma_ev": 5.449, "failures": [], "structure_from_the_learned_potential": {"cubic_cell_side_angstrom": 10.062, "positions_angstrom": {"Al": [[8.067, 0.536, 3.631], [4.001, 3.554, 3.001], [1.495, 3.306, 9.393], [3.03, 3.321, 5.977], [4.587, 2.27, 10.051], [6.374, 7.539, 1.461], [3.685, 6.605, 0.808], [5.737, 4.387, 5.474], [1.606, 1.082, 6.043], [2.166, 0.233, 9.244], [0.079, 3.672, 2.271], [8.083, 7.863, 8.768], [3.539, 9.221, 6.601], [3.456, 6.249, 5.926], [5.006, 0.557, 2.371], [5.423, 1.631, 5.362], [0.174, 0.707, 0.886], [7.464, 3.018, 2.143], [4.184, 4.481, 8.414], [8.864, 4.631, 4.734], [7.674, 7.083, 4.384], [5.144, 9.482, 9.715], [7.94, 2.25, 6.482], [8.785, 5.009, 7.912]], "B": [[8.717, 0.42, 8.7], [6.764, 0.599, 0.982], [3.703, 7.215, 8.546], [1.645, 4.928, 4.421], [0.799, 1.189, 3.197], [3.7, 9.707, 3.935], [4.35, 6.232, 3.098], [8.738, 4.582, 0.44], [5.941, 4.826, 0.517], [9.471, 8.928, 2.923], [0.342, 3.559, 7.044], [9.944, 9.13, 6.81], [0.475, 6.852, 5.553], [0.901, 5.659, 0.992], [6.065, 9.288, 7.463], [8.748, 6.916, 1.546], [5.761, 9.241, 5.122], [1.135, 8.071, 1.033]], "N": [[5.177, 0.068, 4.139], [3.686, 7.529, 7.203], [7.061, 1.262, 2.243], [9.058, 3.805, 6.443], [9.492, 5.643, 1.18], [4.19, 4.645, 6.608], [1.244, 9.287, 0.433], [1.446, 2.816, 6.708], [1.676, 6.035, 5.335], [9.816, 0.237, 2.765], [5.39, 9.856, 6.452], [6.014, 9.368, 1.248], [6.493, 8.78, 8.57], [1.768, 6.78, 1.038]], "O": [[3.874, 5.196, 2.26], [8.32, 1.413, 7.937], [8.684, 0.376, 0.003], [5.663, 6.18, 0.424], [8.034, 7.535, 0.446], [3.668, 1.722, 5.818], [3.344, 9.967, 2.675], [6.156, 1.301, 9.994], [9.852, 7.914, 2.058], [4.311, 2.277, 1.79], [9.336, 6.463, 4.93], [1.437, 1.375, 4.31], [0.442, 7.934, 6.401], [5.264, 3.195, 4.183], [4.478, 6.113, 4.43], [0.892, 2.088, 2.123], [1.342, 4.31, 0.874], [7.977, 4.73, 9.423], [3.225, 3.173, 9.117], [1.052, 1.625, 9.59], [2.987, 9.151, 4.946], [7.156, 5.345, 4.927], [7.642, 6.801, 2.561], [6.401, 8.083, 5.059], [3.472, 5.93, 9.105], [3.949, 8.068, 9.645], [0.396, 4.286, 8.315], [0.522, 4.597, 3.74], [8.434, 6.637, 7.647], [5.41, 3.967, 9.61], [8.451, 8.781, 3.831], [3.851, 0.64, 9.606], [6.439, 4.3, 1.653], [8.886, 3.3, 0.966], [4.639, 7.337, 2.331], [6.299, 2.933, 6.451], [2.717, 4.011, 4.283], [2.302, 0.051, 7.473], [8.591, 3.424, 3.424], [7.482, 1.225, 5.107], [9.213, 9.195, 8.08], [0.038, 0.209, 6.162]]}}, "structure_relaxed_by_dft": {"cubic_cell_side_angstrom": 10.001, "positions_angstrom": {"Al": [[8.004, 0.546, 3.618], [3.967, 3.514, 2.96], [1.471, 3.274, 9.331], [3.027, 3.297, 5.941], [4.559, 2.239, 9.967], [6.355, 7.485, 1.438], [3.665, 6.584, 0.81], [5.683, 4.387, 5.422], [1.54, 1.105, 6.029], [2.106, 0.207, 9.179], [0.094, 3.644, 2.257], [8.027, 7.783, 8.717], [3.505, 9.207, 6.525], [3.448, 6.252, 5.889], [5.109, 0.557, 2.315], [5.404, 1.622, 5.329], [0.134, 0.711, 0.903], [7.415, 3.001, 2.148], [4.146, 4.461, 8.368], [8.818, 4.611, 4.698], [7.618, 7.046, 4.378], [5.123, 9.465, 9.666], [7.866, 2.252, 6.467], [8.704, 4.972, 7.863]], "B": [[8.559, 0.414, 8.685], [6.925, 0.557, 0.859], [3.674, 7.197, 8.504], [1.643, 4.918, 4.393], [0.819, 1.164, 3.189], [3.732, 9.611, 3.837], [4.355, 6.181, 3.081], [8.683, 4.542, 0.444], [5.927, 4.803, 0.493], [9.419, 8.865, 2.948], [0.336, 3.56, 7.007], [9.852, 9.113, 6.791], [0.475, 6.841, 5.529], [0.914, 5.612, 1.005], [6.029, 9.202, 7.399], [8.708, 6.85, 1.553], [5.728, 9.192, 5.101], [1.089, 8.017, 1.064]], "N": [[5.193, 0.07, 4.091], [3.673, 7.525, 7.167], [7.046, 1.247, 2.194], [9.003, 3.78, 6.403], [9.446, 5.583, 1.193], [4.157, 4.639, 6.568], [1.165, 9.222, 0.422], [1.44, 2.83, 6.672], [1.677, 6.026, 5.304], [9.758, 0.232, 2.773], [5.351, 9.821, 6.425], [6.07, 9.286, 1.21], [6.462, 8.705, 8.507], [1.76, 6.745, 1.062]], "O": [[3.854, 5.161, 2.232], [8.217, 1.433, 7.945], [8.445, 0.373, 0.098], [5.642, 6.155, 0.389], [8.028, 7.47, 0.438], [3.653, 1.695, 5.807], [3.404, 9.885, 2.572], [6.094, 1.248, 9.873], [9.812, 7.85, 2.085], [4.318, 2.259, 1.76], [9.281, 6.441, 4.905], [1.483, 1.323, 4.293], [0.423, 7.931, 6.375], [5.228, 3.168, 4.149], [4.497, 6.037, 4.414], [0.911, 2.063, 2.111], [1.358, 4.263, 0.876], [7.905, 4.716, 9.377], [3.192, 3.137, 9.049], [0.96, 1.599, 9.511], [3.035, 9.015, 4.85], [7.12, 5.31, 4.894], [7.606, 6.749, 2.558], [6.349, 8.017, 5.083], [3.429, 5.904, 9.057], [3.926, 8.039, 9.612], [0.382, 4.288, 8.279], [0.518, 4.589, 3.712], [8.368, 6.594, 7.558], [5.376, 3.934, 9.548], [8.384, 8.733, 3.843], [3.783, 0.633, 9.513], [6.435, 4.3, 1.639], [8.841, 3.25, 0.952], [4.646, 7.291, 2.33], [6.241, 2.945, 6.427], [2.701, 3.978, 4.25], [2.219, 0.04, 7.397], [8.555, 3.384, 3.414], [7.414, 1.234, 5.09], [9.133, 9.17, 8.094], [9.952, 0.262, 6.138]]}}, "run_times": ["melt and quench on the learned potential PET-MAD-S 1.6 (with VASP's single points, to correct its pressure), 6 runs (96 to 103 atoms): 4,920 to 7,022 s each on 4 vCPUs (AMD EPYC).", "r²SCAN+rVV10 relaxation in VASP, 6 runs (96 to 103 atoms): 177 to 453 s each on 16 vCPUs (AMD EPYC, Intel Xeon).", "r²SCAN response to a field in VASP, 4 runs (96 to 98 atoms): 392 to 632 s each on 16 vCPUs (AMD EPYC, Intel Xeon).", "r²SCAN+rVV10 force constants in VASP, 4 runs (96 to 98 atoms): 321 to 579 s each on 16 vCPUs (AMD EPYC).", "r²SCAN+rVV10 elastic constants in VASP, 6 runs (96 to 103 atoms): 442 to 840 s each on 16 vCPUs (AMD EPYC, Intel Xeon).", "HSE06 levels in VASP, 4 runs (96 to 98 atoms): 77 to 129 s each on 16 vCPUs (AMD EPYC, Intel Xeon).", "r²SCAN optical spectrum in VASP, 4 runs (96 to 98 atoms): 283 to 598 s each on 16 vCPUs (AMD EPYC, Intel Xeon)."]}